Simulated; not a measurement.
{"formula": "Ni3PtO6", "space_group": "R3", "property": "magnetic ground state among collinear orders", "method": {"name": "r²SCAN+U (U = 2.4 eV on Ni)", "program": "dft", "known_error": "On oxides and halides with a U in our tests, it told rightly whether a magnet has a net moment or is an antiferromagnet in 158 of 184, missed measured ordered moments by 0.3 μB on average, and gave an order to 10 of 11 that really have none. Its competing phases and elements may have used one too. Put on one zero, their energies agreed within 0.13 meV per atom in nine of ten, but about one magnetic run in fifty ended in another state."}, "notes": ["The moments are spins alone, and a site's is that within a sphere whose radius is about 0.4 of its atom's shortest bond.", "A label such as Ni1 counts that element's sites, in the structure's order.", "The values with spin–orbit coupling rest on a further run, with no atom moved and the spins started along c. All the others leave it out.", "The polarisation is averaged over about 0.1 eV."], "caution": "Some of these results are doubtful; see the notes after them.", "values": {"magnetic_order": "ferromagnetic", "kind_of_order_is_decided_in_this_method": true, "net_moment_μB_per_formula_unit": 4.0, "magnetisation_T": 0.47, "site_moments_μB": {"Ni1": 1.31, "Ni2": 1.58, "Ni3": 1.43, "Pt": -0.17, "O2": -0.07}, "spin_polarisation_at_fermi_level_percent": 100, "whole_band_gap_of_the_insulating_spin_eV": 2.94, "with_spin_orbit": {"sizes_of_spin_moments_μB": {"Ni": {"from": 1.31, "to": 1.58}, "Pt": 0.17}, "net_spin_moment_μB_per_formula_unit": 4.03}, "without_it_on_the_same_k_points": {"sizes_of_spin_moments_μB": {"Ni": {"from": 1.31, "to": 1.58}, "Pt": 0.17}, "net_spin_moment_μB_per_formula_unit": 4.0}, "list_of_orders": [{"order": "parallel spins", "energy_meV_per_magnetic_atom": 0}, {"order": "spins opposed in all of the Ni1–Ni2 pairs at 2.70 Å, all of the Ni2–Ni3 pairs at 2.95 Å, none of the Ni1–Ni3 pairs at 3.62 Å and none at 3.74 Å", "energy_meV_per_magnetic_atom": 28}, {"order": "spins opposed in none of the Ni1–Ni2 pairs at 2.70 Å, 1/3 of the Ni2–Ni3 pairs at 2.95 Å, 1/3 of the Ni1–Ni3 pairs at 3.62 Å and 1/3 at 3.74 Å", "energy_meV_per_magnetic_atom": 55}]}, "structure": {"cell": {"a": 5.025, "c": 13.569}, "sites": [["Ni", "3a", 0, 0, 0], ["Ni", "3a", 0, 0, 0.199], ["Ni", "3a", 0, 0, 0.4926], ["Pt", "3a", 0, 0, 0.6906], ["O", "9b", 0.0106, 0.7014, 0.5961], ["O", "9b", 0.0283, 0.3614, 0.7606]], "relaxed_in": "r²SCAN+U (U = 2.4 eV on Ni)", "starting_structure": "a calculated one from the Alexandria database"}, "ground_state": {"method": "r²SCAN+U", "program": "dft", "energy_above_hull_meV_per_atom": 17}, "notes_on_the_results": {"notes": ["By their coarse meshes of k-points, the list's energies can be several meV off.", "This is the lowest state found from 32 collinear starts. The list's distances and energies, per Ni, are from rougher runs with fewer k-points, on the structure relaxed from parallel spins. With the two compared states relaxed and with the full k-points, the best other state lies 24 meV per Ni higher. The list leaves out further states, from +60 up.", "The Ni ions lie on a symmetry axis and, by a rough count from the net moment, may have their d level partly filled, and no run started from a Jahn–Teller distortion that alternates from ion to ion. So r²SCAN+U could have missed a gap that needs such a distortion, or an order of the orbitals or charges.", "The electrons with a U may settle in several states, and this is the lowest that a search found in this cell.", "It is a half-metal, with its gap in the minority spin.", "The crystal comes out as a metal with its U, which suits insulators: a U favours moments, and an order of charges or orbitals that would open a gap can be missed."]}}